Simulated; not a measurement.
{"formula": "InCr5S8", "space_group": "C2/m", "property": "infrared spectrum", "method": {"name": "r²SCAN, from the harmonic vibrations at Γ and the Born charges, with those charges from Berry phases, and with the electronic permittivity in PBEsol+U (U = 2.8 eV on Cr)", "program": "dft", "known_error": "In our tests of r²SCAN on 200 measured infrared and Raman lines of 41 crystals, half of the frequencies were within 1.6% and nine in ten within 7%, soft ones worst, but no intensity was compared with a measurement; none of those tests was on a magnet."}, "notes": ["By symmetry, the optical modes are 12Ag + 6Bg, seen in Raman spectra alone; and 7Au + 14Bu, seen in infrared spectra alone.", "Only a few kinds of bond are examined in naming a mode's motion, so it may also stretch others.", "The lines are at their harmonic, transverse frequencies, and a negative one is imaginary. Stability away from Γ wasn't calculated. Intensities are areas, averaged over directions and for a mole of the formula as it's written. A relative one has the largest as 100, and is null where symmetry forbids the line. Brackets give the direction of the field that is absorbed. Only the main shares of the kinetic energy are given.", "The remaining notes are on the crystal's structure and ground state.", "r²SCAN can choose the wrong magnetic order, or give one to a crystal that really has none."], "caution": "Some of these results are doubtful; see the notes after them.", "values": {"infrared_active_lines": 21, "strongest_line_cm-1": null, "as_calculated_for_the_unstable_structure": {"strongest_line_cm-1": 350, "its_intensity_km_per_mol": 913, "total_intensity_km_per_mol": 4692, "highest_polar_longitudinal_frequency_cm-1": 387, "lines": [{"frequency_cm-1": -33, "symmetry": "Au (∥ b)", "relative_intensity": 6, "raman_active": false, "kinetic_energy": "In 82%"}, {"frequency_cm-1": -8, "symmetry": "Bu (⊥ b)", "relative_intensity": 10, "raman_active": false, "kinetic_energy": "In 81%"}, {"frequency_cm-1": 30, "symmetry": "Bu (⊥ b)", "relative_intensity": 13, "raman_active": false, "kinetic_energy": "In 81%"}, {"frequency_cm-1": 100, "symmetry": "Bu (⊥ b)", "relative_intensity": 2, "raman_active": false, "kinetic_energy": "S 52%, Cr 47%"}, {"frequency_cm-1": 105, "symmetry": "Au (∥ b)", "relative_intensity": 0, "raman_active": false, "kinetic_energy": "Cr 57%, S 43%"}, {"frequency_cm-1": 120, "symmetry": "Bg", "relative_intensity": null, "raman_active": true, "kinetic_energy": "Cr 63%, S 37%"}, {"frequency_cm-1": 120, "symmetry": "Ag", "relative_intensity": null, "raman_active": true, "kinetic_energy": "Cr 50%, S 50%"}, {"frequency_cm-1": 131, "symmetry": "Au (∥ b)", "relative_intensity": 1, "raman_active": false, "kinetic_energy": "Cr 60%, S 40%"}, {"frequency_cm-1": 146, "symmetry": "Bu (⊥ b)", "relative_intensity": 5, "raman_active": false, "kinetic_energy": "Cr 55%, S 45%"}, {"frequency_cm-1": 149, "symmetry": "Ag", "relative_intensity": null, "raman_active": true, "kinetic_energy": "Cr 62%, S 38%"}, {"frequency_cm-1": 156, "symmetry": "Bg", "relative_intensity": null, "raman_active": true, "kinetic_energy": "Cr 62%, S 38%"}, {"frequency_cm-1": 173, "symmetry": "Ag", "relative_intensity": null, "raman_active": true, "kinetic_energy": "Cr 51%, S 49%"}, {"frequency_cm-1": 176, "symmetry": "Bu (⊥ b)", "relative_intensity": 8, "raman_active": false, "kinetic_energy": "Cr 58%, S 41%"}, {"frequency_cm-1": 190, "symmetry": "Bu (⊥ b)", "relative_intensity": 2, "raman_active": false, "kinetic_energy": "Cr 61%, S 39%"}, {"frequency_cm-1": 227, "symmetry": "Ag", "relative_intensity": null, "raman_active": true, "kinetic_energy": "S 56%, Cr 44%"}, {"frequency_cm-1": 254, "symmetry": "Au (∥ b)", "relative_intensity": 28, "raman_active": false, "kinetic_energy": "S 96%", "motion": "stretches Cr–S"}, {"frequency_cm-1": 256, "symmetry": "Bu (⊥ b)", "relative_intensity": 25, "raman_active": false, "kinetic_energy": "S 73%, Cr 27%", "motion": "stretches Cr–S"}, {"frequency_cm-1": 260, "symmetry": "Bg", "relative_intensity": null, "raman_active": true, "kinetic_energy": "S 99%", "motion": "stretches Cr–S"}, {"frequency_cm-1": 265, "symmetry": "Ag", "relative_intensity": null, "raman_active": true, "kinetic_energy": "S 75%, Cr 25%"}, {"frequency_cm-1": 280, "symmetry": "Ag", "relative_intensity": null, "raman_active": true, "kinetic_energy": "S 87%"}, {"frequency_cm-1": 281, "symmetry": "Bg", "relative_intensity": null, "raman_active": true, "kinetic_energy": "S 99%"}, {"frequency_cm-1": 296, "symmetry": "Bu (⊥ b)", "relative_intensity": 3, "raman_active": false, "kinetic_energy": "S 79%, Cr 21%", "motion": "stretches Cr–S"}, {"frequency_cm-1": 297, "symmetry": "Ag", "relative_intensity": null, "raman_active": true, "kinetic_energy": "S 68%, Cr 32%", "motion": "stretches Cr–S"}, {"frequency_cm-1": 302, "symmetry": "Bg", "relative_intensity": null, "raman_active": true, "kinetic_energy": "S 61%, Cr 39%", "motion": "stretches Cr–S"}, {"frequency_cm-1": 303, "symmetry": "Bg", "relative_intensity": null, "raman_active": true, "kinetic_energy": "S 65%, Cr 35%", "motion": "stretches Cr–S"}, {"frequency_cm-1": 304, "symmetry": "Au (∥ b)", "relative_intensity": 33, "raman_active": false, "kinetic_energy": "S 57%, Cr 43%", "motion": "stretches Cr–S"}, {"frequency_cm-1": 305, "symmetry": "Ag", "relative_intensity": null, "raman_active": true, "kinetic_energy": "S 78%, Cr 22%"}, {"frequency_cm-1": 307, "symmetry": "Bu (⊥ b)", "relative_intensity": 19, "raman_active": false, "kinetic_energy": "S 72%, Cr 28%", "motion": "stretches Cr–S"}, {"frequency_cm-1": 307, "symmetry": "Au (∥ b)", "relative_intensity": 87, "raman_active": false, "kinetic_energy": "S 62%, Cr 38%", "motion": "stretches Cr–S"}, {"frequency_cm-1": 322, "symmetry": "Bu (⊥ b)", "relative_intensity": 25, "raman_active": false, "kinetic_energy": "S 63%, Cr 37%", "motion": "stretches Cr–S"}, {"frequency_cm-1": 327, "symmetry": "Ag", "relative_intensity": null, "raman_active": true, "kinetic_energy": "S 70%, Cr 30%", "motion": "stretches Cr–S"}, {"frequency_cm-1": 332, "symmetry": "Bu (⊥ b)", "relative_intensity": 64, "raman_active": false, "kinetic_energy": "S 66%, Cr 34%", "motion": "stretches Cr–S"}, {"frequency_cm-1": 335, "symmetry": "Ag", "relative_intensity": null, "raman_active": true, "kinetic_energy": "S 85%", "motion": "stretches Cr–S"}, {"frequency_cm-1": 350, "symmetry": "Au (∥ b)", "relative_intensity": 56, "raman_active": false, "kinetic_energy": "S 53%, Cr 47%", "motion": "stretches Cr–S"}, {"frequency_cm-1": 350, "symmetry": "Bu (⊥ b)", "relative_intensity": 100, "raman_active": false, "kinetic_energy": "S 54%, Cr 46%", "motion": "stretches Cr–S"}, {"frequency_cm-1": 351, "symmetry": "Ag", "relative_intensity": null, "raman_active": true, "kinetic_energy": "S 60%, Cr 40%", "motion": "stretches Cr–S"}, {"frequency_cm-1": 355, "symmetry": "Bu (⊥ b)", "relative_intensity": 3, "raman_active": false, "kinetic_energy": "S 55%, Cr 45%", "motion": "stretches Cr–S"}, {"frequency_cm-1": 379, "symmetry": "Ag", "relative_intensity": null, "raman_active": true, "kinetic_energy": "S 83%, Cr 17%", "motion": "stretches Cr–S"}, {"frequency_cm-1": 379, "symmetry": "Bu (⊥ b)", "relative_intensity": 22, "raman_active": false, "kinetic_energy": "S 58%, Cr 42%", "motion": "stretches Cr–S"}]}}, "structure": {"cell": {"a": 17.769, "b": 3.471, "c": 8.653, "beta": 104.81}, "sites": [["In", "2a", 0, 0, 0], ["Cr", "2d", 0, 0.5, 0.5], ["Cr", "4i", 0.1569, 0, 0.4787], ["Cr", "4i", 0.205, 0, 0.8325], ["S", "4i", 0.0744, 0, 0.6553], ["S", "4i", 0.2618, 0, 0.3453], ["S", "4i", 0.3294, 0, 0.013], ["S", "4i", 0.4147, 0, 0.6758]], "relaxed_in": "r²SCAN", "starting_structure": "a guess, made by putting other elements into another crystal's structure, and relaxing or resizing it with learned potentials"}, "ground_state": {"method": "r²SCAN", "program": "dft", "energy_above_hull_meV_per_atom": 0, "magnetic_order": "antiferromagnetic"}, "notes_on_the_results": {"notes": ["Those differ slightly, which adds to the error of any difference between the runs, and can by itself fail a check.", "HSE06 gave no electronic permittivity. The response to a field didn't converge with the k-points of our usual mesh, and no finer one was run. So PBEsol stood in for HSE06, with a U of 2.8 eV on Cr. In our tests PBEsol+U's value was 8 to 34% above HSE06's in seven magnets, and 81% in one with a narrow gap, so it doesn't compare well with another crystal's in HSE06.", "The second strongest line, at 307 cm⁻¹, is 87% as strong as the strongest, so a small error could make them change places. No line or strength counts as a value, since the structure is unstable.", "The Born charges, as means over directions and each element's atoms, are 2.71 for In, 2.40 for Cr and −1.84 for S. A line's dipole needn't follow from the mean Born charges, since their principal values run from 1.00 to 3.47 for Cr and from −3.03 to −1.13 for S.", "An imaginary frequency means that in r²SCAN the crystal would distort along that vibration. Moving the atoms along the vibration at 33i cm⁻¹ would lower the space group to C2.", "The remaining notes are on the crystal's structure and ground state.", "Against the structure on which the magnetic orders were first compared, the lowest one's relaxation strains the crystal by up to 1.5% and shifts atoms by up to 0.10 Å.", "Without a U, the gap in r²SCAN of a compound with moments on an open d shell can be several times too narrow."]}, "run_times": {"this_property": ["r²SCAN finite-difference Γ-point phonons with their ground state (28 atoms, 54 k-points, spin-polarised): 27 min on 16 vCPUs (Intel Xeon).", "r²SCAN single point with Berry-phase polarisation, 29 runs (28 atoms, 11×11×11 k-mesh, spin-polarised): 3.6 to 26 min each on 32 vCPUs, summing to 6.5 h.", "HSE06 single point (28 atoms, 20 k-points, spin-polarised): 97 s on 16 vCPUs (Intel Xeon).", "HSE06 DFPT permittivity and Born charges with their ground state (28 atoms, 20 k-points, spin-polarised): 2.5 h on 32 vCPUs (Intel Xeon).", "PBEsol+U single point, 2 runs (28 atoms, spin-polarised): 11 s (40 k-points) and 24 s (96 k-points) on 16 vCPUs.", "PBEsol+U single point with band energies, 2 runs (28 atoms, 96 k-points, spin-polarised): 52 s (bands at 38 k-points) and 1.9 min (bands at 98 k-points) on 16 vCPUs (Intel Xeon).", "PBEsol+U DFPT permittivity and Born charges with their ground state (28 atoms, 54 k-points, further k-points of its own for the field's response, spin-polarised): 6.4 min on 16 vCPUs (Intel Xeon).", "r²SCAN finite-difference Γ-point phonons with their ground state (28 atoms, 180 k-points, spin-polarised): 2.6 h on 16 vCPUs (Intel Xeon).", "Together these used 342 vCPU-hours."]}}